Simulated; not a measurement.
{"formula": "Yb2O3", "space_group": "Ia-3", "property": "band gap and magnetic moments under pressure", "method": {"name": "r²SCAN, from cells of slightly less and more volume with the shape and atoms relaxed, at 0 K", "program": "dft", "known_error": "In our tests of r²SCAN on nine mostly stiff crystals without moments, the gap's dE/d ln V was on average 1.0 eV from the measured one and its dE/dP 7 meV per GPa, though a soft crystal's error per GPa can be many times that, and those tests say nothing of a magnet's slopes."}, "notes": ["The slopes leave out spin–orbit coupling, which can change them.", "The remaining notes are on the crystal's structure and ground state.", "r²SCAN binds trivalent Yb too weakly, by about 0.6 eV for each Yb atom beyond its usual error, and divalent YbCl₂ by 0.4, in our tests against measurement. It also puts Yb's filled 4f levels too high, which narrows the gap of a compound of divalent Yb or closes it.", "Beside the open 4f shell of trivalent Ce, Eu or Yb, the gap in r²SCAN usually opens at the 4f levels, and was 4 to 8 times too narrow in our tests on five oxides.", "With spin–orbit coupling a gap in r²SCAN is usually too narrow, so it needn't be nearer the real one than the gap without.", "r²SCAN can choose the wrong magnetic order, or give one to a crystal that really has none."], "caution": "Some of these results are doubtful; see the notes after them.", "structure": {"cell": {"a": 10.407}, "sites": [["Yb", "8a", 0, 0, 0], ["Yb", "24d", 0.2825, 0, 0.25], ["O", "48e", 0.098, 0.1402, 0.6307]], "relaxed_in": "r²SCAN", "starting_structure": "a measured one from the Crystallography Open Database"}, "values": {"gap_slope_with_pressure_meV_per_GPa": 0.5, "gap_slope_with_log_volume_eV": -0.08, "least_direct_gap_slope_with_log_volume_eV": -0.26, "log_moment_slope_with_log_volume": -0.03, "hydrostatic_bulk_modulus_GPa": 156}, "measured": ["The measured bulk modulus is 155 ± 8 GPa, extrapolated to zero porosity, at 0 °C, from a fit to compiled data, on polycrystals (assessed by Munro, Journal of Research of the National Institute of Standards and Technology, 2004).", "Crystals usually soften as they warm, so a modulus that is measured at room temperature tends to lie below the true one at 0 K.", "Measured: bulk modulus 155 GPa (polycrystal, compiled measured moduli).", "Measured: bulk modulus 144.37 GPa (Mn2O3 type, polycrystal, 298 K, adiabatic, resonance)."], "ground_state": {"method": "r²SCAN", "program": "dft", "energy_above_hull_meV_per_atom": 0, "band_gap_eV": 0.61, "band_gap_with_spin_orbit_eV": 0.46, "magnetic_order": "ferrimagnetic", "kind_of_order_is_decided_in_this_method": false}, "notes_on_the_results": {"notes": ["With 2% less and more volume (steps of 0.02 in ln V), and the shape and atoms relaxed, in the same magnetic order, the pressure changes by +3.25 and −2.98 GPa, which is a bulk modulus of 156 GPa.", "The r²SCAN gap changes by 0 meV when squeezed and by −3 meV when stretched, so dE/d ln V is −0.08 eV and dE/dP is 0.5 meV per GPa. The two sides differ, so that slope is rough.", "The least direct gap changes by +4 meV when squeezed and by −6 meV when stretched, so its dE/d ln V is −0.26 eV and its dE/dP is 1.7 meV per GPa.", "The integral of the spin density's size, which is 0.40 μB per atom, changes by +0.05% when squeezed and by −0.06% when stretched, so d ln m/d ln V is −0.03. The net moment doesn't change.", "A slope of under 1 eV in the volume is within the method's error, so even its sign is unsure.", "The remaining notes are on the crystal's structure and ground state.", "Only estimates put some other structures of this formula higher, so one may still be lower. They rest partly on a stored DFT result in the DFT code's r²SCAN+rVV10, shifted by a fit to the scale of the DFT code's r²SCAN, and partly on a structure that a learned potential relaxed, and DFT didn't.", "The magnetic order is undecided, since the lowest states are too close to rank with confidence.", "The gap depends on the order: in r²SCAN and on the same k-points, another state, with opposed spins and no net moment, has a gap that is 0.11 eV wider.", "The ground state's band edges weren't searched for again with spin–orbit coupling, so its gap with that may be too wide."]}, "run_times": {"this_property": ["r²SCAN relaxation in a fixed cell, 3 runs (40 atoms, 4×4×4 k-mesh, spin-polarised): from 4.3 min (3 steps) to 7.2 min (4 steps) on 16 vCPUs (Intel Xeon), summing to 19 min.", "r²SCAN single point with band energies, 3 runs (40 atoms, 4×4×4 k-mesh, bands at 7 k-points, spin-polarised): 24 to 60 s each on 16 vCPUs (Intel Xeon), summing to 2.1 min.", "Together these used 5.6 vCPU-hours."]}}